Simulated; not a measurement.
{"formula": "Ti3.5V0.5O7", "space_group": "P1", "property": "random alloy", "of": {"alloy": "(Ti1-xVx)4O7", "x": 0.125}, "method": {"name": "r²SCAN+U (U = 1.4 eV on Ti and 1 eV on V) on a special quasirandom cell of 44 atoms, at 0 K and without the entropy of mixing; the gap is HSE06's without spin–orbit coupling, from that cell's highest filled level to its lowest empty one", "program": "The DFT code, and icet 4.0 for the arrangement", "known_error": "In our tests on seven magnetic oxides of Ti or V, HSE06's gap was 0.9 to 2.2 eV wider than the measured one."}, "notes": ["The gap is that of one small arrangement, whose outermost levels may lie on a few atoms, so it can differ in a larger cell.", "In our tests two codes' mixing energies differed by up to 1.3 meV per atom, which here would be 0.03 eV in the interaction parameter.", "HSE06 can hold up the moments of an open d shell, and open a false gap in a compound that is really a metal, or make a real gap far too wide.", "r²SCAN+U can choose the wrong magnetic order for an end member, or give one to a crystal that really has none.", "The cell holds only 2 V atoms, so it is a rough stand-in for a random alloy.", "In so small a cell the nearest of the shared sites are filled in an ordered way, and not at random.", "V could take 8 kinds of site, and which it prefers wasn't sought.", "The formation energy is relative to Ti's fitted energy, V's fitted energy and O₂'s fitted energy.", "The TiO₂ on the hull lies 8 meV per atom below its usual form, which is in space group P4_2/mnm (COD 9001681)."], "caution": "Some of these results are doubtful; see the notes after them.", "structure": {"cell": {"a": 5.634, "b": 6.914, "c": 7.136, "alpha": 64.21, "beta": 71.06, "gamma": 75.92}, "sites": [[{"Ti": 0.875, "V": 0.125}, "1a", 0, 0, 0], [{"Ti": 0.875, "V": 0.125}, "1a", -0.0019, 1.0097, 0.4986], [{"Ti": 0.875, "V": 0.125}, "1a", 0.1016, 0.5378, 0.3326], [{"Ti": 0.875, "V": 0.125}, "1a", 0.1012, 0.5352, 0.8322], [{"Ti": 0.875, "V": 0.125}, "1a", 0.4771, 0.7219, 0.3534], [{"Ti": 0.875, "V": 0.125}, "1a", 0.478, 0.729, 0.8464], [{"Ti": 0.875, "V": 0.125}, "1a", 0.5587, 0.2634, 0.685], [{"Ti": 0.875, "V": 0.125}, "1a", 0.5634, 0.2641, 0.1807], ["O", "1a", 0.0757, 0.6938, 0.0274], ["O", "1a", 0.1157, 0.8586, 0.297], ["O", "1a", 0.195, 0.2426, 0.3317], ["O", "1a", 0.2673, 0.4543, 0.5691], ["O", "1a", 0.3122, 0.8023, 0.6087], ["O", "1a", 0.3653, 0.0128, 0.8563], ["O", "1a", 0.461, 0.415, 0.8915], ["O", "1a", 0.4915, 0.5871, 0.1538], ["O", "1a", 0.6498, 0.9593, 0.1805], ["O", "1a", 0.689, 0.1561, 0.4437], ["O", "1a", 0.7419, 0.5277, 0.4651], ["O", "1a", 0.8096, 0.7407, 0.7204], ["O", "1a", 0.8924, 0.0952, 0.7462], ["O", "1a", 0.9293, 0.2808, 0.0085]], "relaxed_in": "r²SCAN+U", "starting_structure": "one between the relaxed Ti4O7 and V4O7, both begun in the structure of Ti4O7, which is a measured one from the Crystallography Open Database"}, "values": {"band_gap_eV": 1.09, "mixing_energy_meV_per_atom": -19.3, "interaction_parameter_eV_per_shared_site": -0.485, "formation_energy_eV_per_atom": -3.166, "net_spin_moment_μB_per_atom": 0.0, "mean_sizes_of_spin_moments_in_atomic_spheres_μB": {"Ti": 0.2, "V": 1.87}, "density_g_per_cm3": 4.31, "volume_Å3_per_atom": 10.68, "volume_above_vegards_law_percent": 0.1}, "ground_state": {"method": "r²SCAN+U", "program": "dft", "energy_above_hull_meV_per_atom": 16}, "notes_on_the_results": {"notes": ["Those differ slightly, which adds to the error of any difference between the runs, and can by itself fail a check.", "Among measured and predicted phases the hull is of TiO2 (I4_1/amd), Ti3O5 (Cmc2_1) and TiVO3 (R-3), and lies 35 meV per atom below the end members in this structure, from which the mixing energy is taken.", "The cell's spins were started in the antiferromagnetic order that was found for Ti4O7, with its ions' orbitals filled as in the end members. Another cell, which was started in V4O7's order, gave a mixing energy of −18.1 meV per atom, at x = 0.125. No other start was tried, so a lower state may exist, and a real alloy's spins may be disordered. The mixing energy is taken from each end member's own lowest state, which for V4O7 is ferromagnetic.", "Ti4O7 has no spin on some or all of the sites of V, whose spins were started in both directions, which needn't be their own order.", "A U can give moments to a compound with one d electron that really has none, as it does the metal SrVO₃, and VO₂, whose ions really pair. An end member here has similarly small moments, so the alloy's values may share that doubt.", "The structure is the supercell's average, in Ti4O7's symmetry, and the atoms lie up to 0.08 Å from its sites. A learned potential took the relaxation's first steps, and DFT finished it.", "The Ti₃O₅ on the hull lies 24 meV per atom below a measured form, which is in space group C2/m (COD 2310725)."]}, "run_times": {"this_property": ["The learned potential PET-MAD, first guess at the structure, which DFT may not use (22 atoms): 12 s on 4 vCPUs (AMD EPYC).", "r²SCAN+U single point, 54 runs: from 8 s (22 atoms, 36 k-points, spin-polarised) to 2.7 min (88 atoms, 25 k-points, spin-polarised, light settings) on 16 vCPUs, summing to 48 min.", "r²SCAN+U search for the lowest filling of the orbitals, 2 runs (22 atoms, 12 k-points, spin-polarised, light settings): 52 s to 2.9 min each on 4 vCPUs (AMD EPYC).", "r²SCAN+U search for the lowest filling of the orbitals, 3 runs (44 atoms, 8 k-points, spin-polarised, light settings): 28 s to 2.4 min each on 16 vCPUs, summing to 3.4 min.", "r²SCAN+U relaxation, 7 runs: from 30 s (22 atoms, 80 k-points, spin-polarised, 2 steps) to 2.7 min (22 atoms, 175 k-points, spin-polarised, 12 steps) on 16 vCPUs, summing to 11 min.", "r²SCAN+U single point with band energies, 2 runs (44 atoms, 96 k-points, spin-polarised): 2.9 min (bands at 61 k-points) and 4.7 min (bands at 189 k-points) on 16 vCPUs (AMD EPYC).", "The learned potential PET-OMat, first guess at the structure, which DFT may not use (44 atoms): 14 s on 4 vCPUs (Intel Xeon).", "r²SCAN+U single point, 61 runs: from 11 s (44 atoms, 12 k-points, spin-polarised, light settings) to 4.7 min (44 atoms, 96 k-points, spin-polarised) on 16 vCPUs, summing to 89 min.", "r²SCAN+U relaxation, 14 runs (spin-polarised): from 1.7 min (44 atoms, 45 k-points, 3 steps) to 16 min (88 atoms, 24 k-points, 10 steps) on 16 vCPUs, summing to 88 min.", "r²SCAN+U single point with band energies, 2 runs (22 atoms, 175 k-points, spin-polarised): 83 s (bands at 53 k-points) and 2.4 min (bands at 318 k-points) on 16 vCPUs (Intel Xeon).", "The learned potential PET-OMat, relaxations of the shaken end members, with the choice of their supercell (44 atoms): 49 s on 4 vCPUs (AMD EPYC).", "icet and the learned potential PET-OMat, search for a special quasirandom structure, and its relaxation to start DFT from (44 atoms): 69 s on 4 vCPUs (AMD EPYC).", "r²SCAN+U relaxation, with its SCF unconverged, 2 runs (44 atoms, 45 k-points, spin-polarised): 10 to 11 min each on 16 vCPUs (Intel Xeon).", "r²SCAN+U relaxation, unconverged, 2 runs (44 atoms, 45 k-points, spin-polarised, 6 steps): 38 to 60 min each on 32 vCPUs (Intel Xeon).", "r²SCAN+U relaxation (44 atoms, 45 k-points, spin-polarised, 6 steps): 7.5 min on 16 vCPUs (AMD EPYC).", "r²SCAN+U relaxation, unconverged, 2 runs (44 atoms, 45 k-points, spin-polarised, 6 steps): 2.9 to 6.8 min each on 16 vCPUs.", "r²SCAN+U single point with band energies, 2 runs (44 atoms, 96 k-points, spin-polarised): 19 min (bands at 62 k-points) and 28 min (bands at 192 k-points) on 16 vCPUs (Intel Xeon).", "HSE06 single point with band energies (44 atoms, 18 k-points, bands at 4 k-points, spin-polarised): 2.5 min on 32 vCPUs (AMD EPYC).", "Together these used 143 vCPU-hours.", "Its runs, timed or not, include those on its pure end members."]}}